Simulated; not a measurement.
{"formula": "ZnGa2Te2S2", "space_group": "P1", "property": "Seebeck coefficient against doping and temperature", "of": {"carriers": "holes"}, "method": {"name": "Boltzmann equation at a constant relaxation time, on r²SCAN's bands with spin–orbit coupling and without rVV10", "program": "The DFT code and BoltzTraP2 26.3.1", "known_error": "In our only tests with gaps over 1 eV in r²SCAN, on three oxides and TiCoSb, whose gaps reach 2.2 eV, it fell short of all 14 measured coefficients, typically by a third."}, "notes": ["BoltzTraP2 interpolated the bands from 663 k-points that symmetry leaves distinct, and misses further points near the edges by about 2 meV.", "Each mass is that of one parabolic band with as many holes and the same conductivity or Seebeck coefficient.", "While one sign of carrier conducts, the coefficient depends on how the relaxation time changes with energy, and not on its length. The second set of values has scattering in proportion to the density of states, which in doped crystals missed measurements by more, nearly always falling short, and sometimes had the wrong sign.", "The highest power factor is sought among the dopings of 10¹⁷ to 10²¹ per cm³ that give the coefficient the carriers' own sign, and leave the Fermi level within 0.5 eV of the gap.", "Doping only moves the Fermi level in the static crystal's bands, which is crude at 10²¹ per cm³. Phonon drag and polarons are left out, and whether the crystal can be so doped or so heated isn't calculated.", "The remaining notes are on the crystal's structure and ground state.", "The gap in r²SCAN+rVV10 is typically 20 to 30% too narrow, by our tests."], "caution": "Some of these results are doubtful; see the notes after them.", "structure": {"cell": {"a": 5.531, "b": 5.727, "c": 6.741, "alpha": 113.03, "beta": 113.61, "gamma": 90.2}, "sites": [["Zn", "1a", 0, 0, 0], ["Ga", "1a", 0.2795, 0.7742, 0.4919], ["Ga", "1a", 0.4944, 0.5486, 0.9857], ["Te", "1a", 0.092, 0.1563, 0.7146], ["Te", "1a", 0.864, 0.3994, 0.2704], ["S", "1a", 0.3802, 0.8897, 0.2371], ["S", "1a", 0.6279, 0.6567, 0.7453]], "relaxed_in": "r²SCAN+rVV10", "starting_structure": "a calculated one from the Open Quantum Materials Database"}, "values": {"net_doping_per_cm3": [1e+18, 1e+19, 1e+20, 1e+21], "seebeck_coefficient_microvolt_per_K": {"300 K": [515, 320, 146, 50], "600 K": [624, 426, 238, 98], "900 K": [692, 494, 300, 134]}, "seebeck_coefficient_with_scattering_by_density_of_states_microvolt_per_K": {"300 K": [440, 248, 87, -6], "600 K": [544, 348, 161, 20], "900 K": [608, 410, 217, 54]}, "seebeck_coefficient_by_axis_microvolt_per_K": {"best conducting": {"300 K": [514, 319, 143, 39], "600 K": [615, 417, 228, 84], "900 K": [679, 481, 287, 122]}, "second": {"300 K": [515, 321, 154, 69], "600 K": [643, 446, 260, 119], "900 K": [715, 517, 324, 152]}, "third": {"300 K": [551, 358, 192, 99], "600 K": [708, 510, 321, 155], "900 K": [770, 572, 376, 182]}}, "conductivity_over_relaxation_time_1e18_per_ohm_m_s": {"300 K": [0.048, 0.47, 4.2, 26], "600 K": [0.036, 0.36, 3.4, 24], "900 K": [0.028, 0.28, 2.7, 21]}, "conductivity_over_relaxation_time_by_axis_1e18_per_ohm_m_s": {"best conducting": {"300 K": [0.12, 1.2, 10, 57], "600 K": [0.087, 0.86, 8.0, 50], "900 K": [0.064, 0.63, 6.0, 43]}, "second": {"300 K": [0.021, 0.21, 1.8, 15], "600 K": [0.017, 0.17, 1.7, 14], "900 K": [0.015, 0.15, 1.5, 13]}, "third": {"300 K": [0.0041, 0.041, 0.43, 6.6], "600 K": [0.0052, 0.052, 0.54, 6.8], "900 K": [0.0059, 0.06, 0.61, 6.5]}}, "undoped_seebeck_coefficient_microvolt_per_K": {"900 K": -523}, "undoped_seebeck_coefficient_with_scattering_by_density_of_states_microvolt_per_K": {"900 K": -865}, "undoped_seebeck_coefficient_by_axis_microvolt_per_K": {"best conducting": {"900 K": -307}, "second": {"900 K": -732}, "third": {"900 K": -924}}, "undoped_conductivity_over_relaxation_time_1e18_per_ohm_m_s": {"900 K": 8.4e-05}, "undoped_conductivity_over_relaxation_time_by_axis_1e18_per_ohm_m_s": {"best conducting": {"900 K": 0.00014}, "second": {"900 K": 6.4e-05}, "third": {"900 K": 4.4e-05}}, "undoped_carriers_of_each_sign_per_cm3": {"900 K": 840000000000000.0}, "fermi_level_below_the_valence_band_top_eV": {"300 K": [-0.09, -0.03, 0.05, 0.21], "600 K": [-0.25, -0.13, 0.0, 0.19], "900 K": [-0.43, -0.25, -0.07, 0.15]}, "conductivity_mass_in_electron_masses": {"300 K": [0.59, 0.6, 0.67, 1.1], "600 K": [0.78, 0.78, 0.83, 1.2], "900 K": [1.0, 1.0, 1.0, 1.4]}, "seebeck_mass_in_electron_masses": {"300 K": [1.2, 1.2, 1.3, 1.7], "600 K": [1.4, 1.4, 1.4, 1.8], "900 K": [1.5, 1.6, 1.6, 1.7]}, "highest_power_factor_over_relaxation_time_1e10_W_per_m_K2_s": {"300 K": 9.1, "600 K": 24, "900 K": 38}, "doping_at_that_power_factor_per_cm3": {"300 K": 1e+20, "600 K": 4e+20, "900 K": 7e+20}, "seebeck_coefficient_at_that_power_factor_microvolt_per_K": {"300 K": 139, "600 K": 137, "900 K": 156}, "gap_of_these_bands_eV": 1.86}, "ground_state": {"method": "r²SCAN+rVV10", "program": "dft", "energy_above_hull_meV_per_atom": 38, "magnetic_order": "none"}, "notes_on_the_results": {"notes": ["The bands have a gap of 1.86 eV, against a gap of 1.95 eV without spin–orbit coupling.", "Within 0.3 eV of their top, the valence bands have maxima at Γ (one valley) and at Γ (one valley, 0.30 eV lower).", "The undoped values hang on the gap, and the coefficient above all on the assumption that electrons and holes have the same relaxation time. At 900 K they hold only for a perfect crystal, since a real one's defects can outnumber so few carriers. At 900 K the coefficient can be tens of μV/K off, since the sums count no state over 18 kT from the Fermi level. At 300 and 600 K the gap is too wide for the sums to give them.", "The values without an axis are for grains of all orientations side by side. In so low a symmetry the axes are the conductivity's principal ones, which are found anew at each doping and temperature. It can conduct under 5% as well along the third as it does at best, so the coefficient there is of little use."]}, "run_times": {"this_property": ["r²SCAN single point, 2 runs (7 atoms): 13 s (4×4×4 k-mesh) and 35 s (240 k-points) on 4 vCPUs (AMD EPYC).", "r²SCAN single point with band energies (7 atoms, 4×4×4 k-mesh, bands at 202 k-points): 20 s on 16 vCPUs (AMD EPYC).", "r²SCAN single point with band energies, 3 runs (7 atoms, 4×4×4 k-mesh): from 14 s (bands at 15 k-points) to 18 s (bands at 44 k-points) on 4 vCPUs (AMD EPYC), summing to 48 s.", "r²SCAN+SOC single point with band energies, 3 runs (7 atoms, 4×4×4 k-mesh): from 27 s (bands at 122 k-points) to 46 s (bands at 269 k-points) on 16 vCPUs (AMD EPYC), summing to 1.9 min.", "BoltzTraP2, band interpolation and Boltzmann transport (7 atoms, 14 bands, 663 irreducible k-points): 16 s on 4 vCPUs (AMD EPYC).", "BoltzTraP2, band interpolation and search for valleys (7 atoms, 14 bands, 663 irreducible k-points): 10 s on 4 vCPUs (AMD EPYC).", "Together these used 44 vCPU-minutes."]}}